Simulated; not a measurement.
{"formula": "CuTi2O5", "space_group": "C2/c", "property": "lattice thermal conductivity", "of": {"temperature_K": 600}, "method": {"name": "the phonons' Boltzmann equation with three-phonon, four-phonon and isotope scattering but none by spins, and wave-like tunnelling between branches, on forces from r²SCAN", "program": "The DFT code, phono3py 4.13 and FourPhonon 1.3, with our own scripts for the force constants", "known_error": "In our test of r²SCAN near 300 K on 7 crystals with such strongly damped phonons, it was typically a factor of 1.4 from the measured value, and mostly too low. None of those was a metal or a magnet, or held hydrogen."}, "notes": ["The crystal is taken as perfectly ordered, and any mixing of its elements on one kind of site, as in a solid solution, would usually lower the conductivity, and greatly if their masses differ widely.", "The conductivity is a mean over directions, for the perfect lattice as it is at 0 K, whether or not that survives to this temperature.", "The force constants were fitted to the forces in 86 randomly displaced supercells, with Born charges found by perturbation theory with PBEsol+U, on the crystal as relaxed in that, with a U of 7 eV on Cu.", "The forces are those of the antiferromagnetic state that was calculated, at 0 K. Heat that the spins carry is left out, and so is their scattering of phonons. That scattering would lower the lattice's part, above all where the spins are disordered. In our test at 300 K, MnF₂, MnO and MnTe, and NiO and Fe₂O₃ with a U, came out at 0.7 to 1.4 times their measured conductivities, but Cr₂O₃ at 3.4 times.", "The strongest bonds set the cubic forces' share, which says little of a loosely held atom.", "The carriers' medians are weighted by the heat that each mode carries, and that of the free path needn't be the product of the other two. These medians follow whichever modes still carry the heat, so more scattering can raise them.", "Branches are counted from the lowest at each wavevector.", "The phonons' mesh has 630 wavevectors, and a listed mode's share of the heat is that of all its equivalent wavevectors together. The modes nearest Γ also stand for the longer waves that the mesh misses, so their shares, and those of the lowest frequencies, depend on the mesh.", "Tunnelling between branches is in the conductivity, and is left out of the shares of the heat and of the medians.", "An element's sites are numbered in the order in which the structure lists them.", "The heat capacity and the diffusivity too are the vibrations' alone.", "Wavevectors q are in the reciprocal axes of the conventional cell.", "The remaining notes are on the crystal's structure and ground state.", "r²SCAN can choose the wrong magnetic order, or give one to a crystal that really has none."], "caution": "Some of these results are doubtful; see the notes after them.", "structure": {"cell": {"a": 10.353, "b": 4.993, "c": 6.898, "beta": 108.91}, "sites": [["Cu", "4a", 0, 0, 0], ["Ti", "8f", 0.1349, 0.4805, 0.2239], ["O", "4e", 0, 0.1934, 0.25], ["O", "8f", 0.0813, 0.3493, 0.9429], ["O", "8f", 0.206, 0.1915, 0.6669]], "relaxed_in": "r²SCAN", "starting_structure": "a calculated one from the Open Quantum Materials Database"}, "values": {"conductivity_W_per_m_K": 3.2, "conductivity_by_axis_W_per_m_K": {"a": 3.0, "b": 3.0, "c": 3.9}, "principal_conductivities_W_per_m_K": [2.7, 3.0, 3.9], "isotopically_pure_conductivity_W_per_m_K": 3.2, "conductivity_in_100_nm_grains_W_per_m_K": 2.9, "conductivity_by_axis_within_one_100_nm_grain_W_per_m_K": {"a": 2.7, "b": 2.8, "c": 3.6}, "frequency_below_which_heat_is_carried_in_100_nm_grains_cm-1": {"50%": 98, "90%": 453}, "percent_of_heat_by_the_lowest_three_branches_in_100_nm_grains": 59, "lattice_thermal_diffusivity_mm2_per_s": 0.88, "isochoric_heat_capacity_MJ_per_m3_K": 3.63, "heat_carriers": {"median_free_path_nm": 6.9, "median_speed_km_per_s": 3.5, "median_lifetime_ps": 1.7, "percent_of_heat_capacity_that_carries_half_the_heat": 0.94}, "frequency_below_which_heat_is_carried_cm-1": {"50%": 86, "90%": 406}, "percent_of_heat_by_frequency_cm-1": {"0 to 100": 56, "100 to 200": 20, "200 to 300": 9, "300 to 400": 4, "400 to 500": 3, "500 to 600": 2, "600 to 700": 2, "over 700": 4}, "percent_of_heat_by_branch": {"1": 19, "2": 26, "3": 19, "4": 3, "5": 1, "6": 1, "7 to 48": 31}, "modes_that_carry_the_most_heat": [{"branch": 1, "at": "q = (1/5, 0, 0)", "equivalent_wavevectors": 2, "frequency_cm-1": 24, "speed_km_per_s": 3.5, "lifetime_ps": 34, "percent_of_heat": 2.6}, {"branch": 3, "at": "q = (1/5, 0, −1/7)", "equivalent_wavevectors": 2, "frequency_cm-1": 66, "speed_km_per_s": 7.8, "lifetime_ps": 5.3, "percent_of_heat": 2.2}, {"branch": 3, "at": "q = (0, 1/9, 0)", "equivalent_wavevectors": 2, "frequency_cm-1": 56, "speed_km_per_s": 7.4, "lifetime_ps": 5.3, "percent_of_heat": 2.2}, {"branch": 3, "at": "q = (0, 0, 1/7)", "equivalent_wavevectors": 2, "frequency_cm-1": 58, "speed_km_per_s": 7.9, "lifetime_ps": 4.9, "percent_of_heat": 2.0}, {"branch": 2, "at": "q = (1/5, 1/9, −1/7)", "equivalent_wavevectors": 4, "frequency_cm-1": 50, "speed_km_per_s": 4.5, "lifetime_ps": 6.7, "percent_of_heat": 1.6}, {"branch": 2, "at": "q = (0, 1/9, 1/7)", "equivalent_wavevectors": 4, "frequency_cm-1": 47, "speed_km_per_s": 4.4, "lifetime_ps": 6.8, "percent_of_heat": 1.5}, {"branch": 1, "at": "q = (0, 0, 1/7)", "equivalent_wavevectors": 2, "frequency_cm-1": 26, "speed_km_per_s": 3.7, "lifetime_ps": 16, "percent_of_heat": 1.5}, {"branch": 3, "at": "q = (1/5, 1/9, 0)", "equivalent_wavevectors": 4, "frequency_cm-1": 73, "speed_km_per_s": 7.0, "lifetime_ps": 2.6, "percent_of_heat": 1.5}], "heat_capacity_weighted_anharmonic_linewidth_percent_of_frequency": 6.8, "cubic_forces_at_classical_thermal_displacements_percent_of_harmonic": 22, "four_phonon_percent_of_heat_carrying_phonons_scattering": 15, "tunnelling_percent_of_conductivity": 35}, "ground_state": {"method": "r²SCAN", "program": "dft", "energy_above_hull_meV_per_atom": 62, "magnetic_order": "antiferromagnetic"}, "notes_on_the_results": {"notes": ["The direction of the lowest principal value lies 9° from the normal to b and c.", "The conductivity would be 12% higher without four-phonon scattering, and unchanged in the relaxation-time approximation.", "Our own correction for the longest sound waves, which phono3py's mesh samples poorly, gives 8% of the conductivity.", "The grains' walls are taken to scatter every phonon. The conductivity in grains includes 1.1 W/(m K) of tunnelling, which was calculated again with the walls' scattering added to the modes' widths. The values by axis within one grain include tunnelling.", "Tunnelling isn't calculated again for the mean values without four-phonon scattering and with one isotope of each element, but is held at 1.1 W/(m K).", "By the fitted force constants, the lowest optical mode at Γ is 125 cm⁻¹, moving the atoms mostly along a, with 76% of its kinetic energy on Ti and 24% on O (17% on O3); and the lowest mode of the waves that double the cell, at the zone-boundary point q = (1, 0, 0), is 84 cm⁻¹, moving the atoms mostly along c, with 43% of its kinetic energy on Ti, 37% on Cu and 20% on O (10% on O2). A mode can be low because its atoms are heavy, so these shares needn't show which atom is held most loosely.", "At 600 K its phonons are strongly damped. Heat then also shifts their frequencies, which is left out, and can change the value by a third or more.", "A separate calculation of its harmonic spectrum, by frozen waves, found no imaginary mode at its own wavevectors.", "The remaining notes are on the crystal's structure and ground state.", "Without a U, the gap in r²SCAN of a compound with moments on an open d shell can be several times too narrow."]}, "run_times": {"this_property": ["Drawing of randomly displaced supercells: 2 s on 4 vCPUs (Intel Xeon).", "r²SCAN single point, 90 runs (spin-polarised): from 16 s (48 atoms, 12 k-points) to 69 s (80 atoms, 16 k-points) on 16 vCPUs (AMD EPYC), summing to 51 min.", "PBEsol+U single point, 4 runs (16 atoms, spin-polarised): from 9 s (30 k-points, light settings) to 19 s (72 k-points) on 4 vCPUs (AMD EPYC), summing to 53 s.", "PBEsol+U single point (16 atoms, 240 k-points, spin-polarised): 21 s on 16 vCPUs (AMD EPYC).", "PBEsol+U search for the lowest filling of the orbitals, 2 runs (16 atoms, 15 k-points, spin-polarised, light settings): 7 to 15 s each on 4 vCPUs (AMD EPYC).", "PBEsol+U relaxation (16 atoms, 72 k-points, spin-polarised, 6 steps): 18 s on 16 vCPUs (AMD EPYC).", "PBEsol+U single point with band energies, 2 runs (16 atoms, 240 k-points, spin-polarised): 24 s (bands at 88 k-points) and 26 s (bands at 197 k-points) on 16 vCPUs (AMD EPYC).", "PBEsol+U DFPT permittivity and Born charges with their ground state (16 atoms, 98 k-points, further k-points of its own for the field's response, spin-polarised): 58 s on 16 vCPUs (AMD EPYC).", "phono3py and FourPhonon, phonon Boltzmann transport with three-phonon scattering and randomly sampled four-phonon processes, after a fit of force constants to given forces (16 atoms, 630 three-phonon q-points): 9.1 min on 16 vCPUs (AMD EPYC).", "Together these used 17 vCPU-hours."]}}